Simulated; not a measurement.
{"material": "P6₃/mmc BN(0001) on Fm-3m TaN(100), which rearranged", "what": "A dielectric film's permittivity, and the inverse capacitance of its ideal interface, calculated in r²SCAN+rVV10", "check_against_measurements": "The interface capacitance from this method failed its check against measurements, so it is only an ideal, abrupt interface's and shouldn't be taken for a real device's. On six measured capacitors it did worse than guessing, being about 60 m²/F too low for two of amorphous Al₂O₃, for which sapphire stood in, and from 7 too low to 9 too high for the others. The permittivities were far better than guessing, but also missed the bars that were set beforehand: the static one through a few crystals with soft modes, and the electronic one narrowly.", "cell": {"method": "Both lattices are from r²SCAN+rVV10 in VASP, and the electrode is strained to fit the film. This is the pair's smallest fit, whose faces needn't be those that would grow. The learned potential PET-MAD, with D3's dispersion, relaxed 32 placings and chose the endings and how the two lie. r²SCAN+rVV10 in our DFT code then relaxed the stack to 0.01 eV/Å, within any symmetry that it nearly had, and with the electrode's last 3 Å held where that potential left it. The DFT runs have no spin. It wasn't searched for unstable modes, and nothing tests whether the two would react.", "film": {"bulk_lattice_lengths_A": [2.502, 2.502, 6.471], "atoms": 80, "thickness_between_outer_atoms_A": 23.0, "plane_at_the_interface_before_relaxing": "5 B and 5 N"}, "electrode": {"bulk_lattice_lengths_A": [4.389, 4.389, 4.389], "atoms": 30, "thickness_between_outer_atoms_A": 10.0, "plane_at_the_interface_before_relaxing": "3 Ta and 3 N", "strain_in_the_plane": "−1.2% and −5.0%"}, "shortest_distance_across": "2.44 Å, from the electrode's Ta to the film's N"}, "warnings": ["Some of these results are doubtful; see the notes after them."], "definitions": "The permittivity is along the film's normal. For a film of thickness t, 1/C per area is t/(ε ε₀) plus this one interface's inverse capacitance, and a capacitor's other interface adds its own. t counts from where the film would begin if all its atoms had the density of its middle, and each Å by which that plane is moved into the film adds 11.29/ε m²/F. A negative value only means that the film acts thinner than t. The added oxide thickness is the same quantity in Å of SiO₂. The electrode's imperfect screening is included. A small part of that, the Fermi level's rise within its bands, was worked out from its levels outside the program. Here t counts from 0.87 Å above the electrode's highest atom. Our DFT code's own output counts t from the input's dielectric_boundary, midway between the two sides, and lacks that small part, so it prints another value.", "with_relaxed_ions": {"method": "r²SCAN+rVV10, on 6×4 k-points with 0.15 eV of Gaussian smearing. A charged sheet over the film draws in 3×10¹² electrons per cm², and the values come from a straight line through the potential's change in the film. The ions relax in its field, at 0 K, with the film free along its normal and in shear but clamped in its plane. Constant forces cancel those that the first relaxation left.", "program": "Our DFT code (PAW, 500 eV)", "known_error": "The permittivity was a median of 4% from measurements at room temperature, on 39 crystals, but four of the five measured above 30 came out 18 to 110% too high. The inverse capacitance failed its check, and in trials on about 40 stacks a thicker film, a tighter relaxation or an electrode's finer k-mesh moved it by up to 0.8 m²/F, but for one that then fell into another structure.", "errors_from_the_lines_bend_and_any_leak_alone": {"permittivity": 0.004, "inverse_capacitance_m2_per_F": 0.05}, "static_permittivity": 3.26, "inverse_interface_capacitance_m2_per_F": -6.9, "added_oxide_thickness_A": -2.4}, "with_frozen_ions": {"method": "r²SCAN+rVV10, on 6×4 k-points with 0.15 eV of Gaussian smearing. A charged sheet over the film draws in 3×10¹² electrons per cm², and the values come from a straight line through the potential's change in the film. The ions are frozen.", "program": "Our DFT code (PAW, 500 eV)", "known_error": "The permittivity was 5% too high on average, against 36 measured crystals. This inverse capacitance wasn't compared with measurements. A k-mesh twice as fine moved it by up to 0.3 m²/F on ten electrodes. VASP repeated it within 0.5 on five of the six stacks that had a value in both codes.", "errors_from_the_lines_bend_and_any_leak_alone": {"permittivity": 0.002, "inverse_capacitance_m2_per_F": 0.05}, "electronic_permittivity": 2.74, "inverse_interface_capacitance_m2_per_F": -5.8, "added_oxide_thickness_A": -2.0}, "bulk_crystal": {"method": "The dielectric response of the film's bulk crystal in r²SCAN+rVV10, along the film's normal, at 0 K and in a fixed cell", "program": "our DFT code", "known_error": "Against measurements, the electronic value was 5% too high on average (41 crystals). The static one was a median of 5% off (43), but up to 60% too high where a mode is soft, and over three times too high in rutile.", "pressure_at_this_lattice_GPa": -0.4, "static_permittivity": 3.34, "electronic_permittivity": 2.77}, "structure": {"about": "As relaxed above. The first 80 atoms are the film's.", "cell_in_the_plane_A": [[0.0, 4.334], [-6.256, -2.167]], "symbols": "B N B N B N B N B N B N B N B N B N B N B N B N B N B N B N B N B N B N B N B N B N B N B N B N B N B N B N B N B N B N B N B N B N B N B N B N B N B N B N B N Ta N Ta N Ta N Ta N Ta N Ta N Ta N Ta N Ta N Ta N Ta N Ta N Ta N Ta N Ta N", "positions_A": "-5.45 1.30 41.41; -4.20 0.58 41.41; -4.20 0.58 38.12; -5.45 1.30 38.12; -5.45 1.30 34.85; -4.20 0.58 34.85; -4.19 0.58 31.59; -5.44 1.31 31.59; -5.44 1.31 28.32; -4.19 0.59 28.32; -4.18 0.60 25.06; -5.43 1.32 25.06; -5.43 1.33 21.80; -4.17 0.60 21.79; -4.17 0.59 18.47; -5.44 1.30 18.50; -2.95 1.30 41.41; -1.70 0.58 41.41; -1.70 0.58 38.12; -2.95 1.30 38.12; -2.94 1.30 34.85; -1.69 0.58 34.85; -1.69 0.58 31.59; -2.94 1.31 31.59; -2.94 1.31 28.32; -1.68 0.59 28.32; -1.68 0.60 25.06; -2.93 1.32 25.06; -2.92 1.33 21.80; -1.67 0.61 21.80; -1.65 0.57 18.65; -2.90 1.30 18.50; -4.20 -0.86 41.41; -2.95 2.75 41.41; -2.95 2.75 38.12; -4.20 -0.86 38.12; -4.20 -0.86 34.85; -2.94 2.75 34.85; -2.94 2.75 31.59; -4.19 -0.86 31.59; -4.19 -0.86 28.32; -2.94 2.75 28.32; -2.93 2.76 25.06; -4.18 -0.85 25.06; -4.17 -0.84 21.79; -2.92 2.77 21.80; -2.90 2.76 18.44; -4.17 -0.85 18.45; -6.70 -0.86 41.41; -5.45 -1.59 41.41; -5.45 -1.59 38.12; -0.44 1.30 38.12; -0.44 1.30 34.85; -5.45 -1.59 34.85; -5.44 -1.58 31.59; -0.44 1.31 31.59; -0.43 1.31 28.32; -5.44 -1.58 28.32; -5.43 -1.57 25.06; -0.43 1.32 25.06; -6.68 -0.84 21.80; -5.42 -1.56 21.80; -5.44 -1.58 18.44; -6.67 -0.86 18.71; -1.70 3.47 41.41; -6.70 0.58 41.41; -0.44 2.75 38.12; -1.70 3.47 38.12; -1.69 3.47 34.85; -0.44 2.75 34.85; -0.44 2.75 31.59; -1.69 3.47 31.59; -1.68 3.48 28.32; -0.43 2.75 28.32; -0.43 2.76 25.06; -1.68 3.48 25.06; -1.67 3.49 21.80; -6.68 0.61 21.80; -6.68 0.57 18.65; -1.67 3.47 18.71; -2.08 1.56 6.38; -2.08 -0.61 6.00; -2.08 -0.60 8.31; -2.08 1.57 8.58; -2.08 1.58 11.04; -2.08 -0.60 10.49; -2.07 -0.64 13.38; -2.09 1.53 13.95; -2.10 1.55 16.02; -2.05 -0.62 15.75; -6.25 1.56 6.38; -6.25 -0.61 6.00; -6.25 -0.60 8.31; -6.25 1.57 8.58; -6.25 1.58 11.04; -6.25 -0.60 10.49; -6.25 -0.64 13.38; -6.24 1.53 13.95; -6.22 1.54 16.02; -6.27 -0.62 15.75; -4.16 -0.61 6.38; -4.16 1.56 6.00; -4.16 1.57 8.31; -4.16 -0.60 8.58; -4.16 -0.59 11.04; -4.16 1.57 10.49; -4.16 1.51 13.35; -4.16 -0.67 13.93; -4.16 -0.73 16.02; -4.16 1.46 15.72"}, "notes_on_the_results": {"warnings": ["The electrode's bonds have changed by 0.20 Å rms since it was joined, so it may no longer have the named structure."]}, "run_times": ["structure search with the learned potential PET-MAD and D3 (110 atoms): 333 s on 16 vCPUs (Intel Xeon).", "r²SCAN+rVV10 relaxation of the stack in our DFT code (110 atoms): 891 s on 16 vCPUs (AMD EPYC).", "r²SCAN+rVV10 gating of the stack with frozen ions in our DFT code (110 atoms): 369 s on 16 vCPUs (AMD EPYC).", "r²SCAN+rVV10 gating of the stack with relaxed ions in our DFT code (110 atoms): 1,313 s on 16 vCPUs (AMD EPYC).", "r²SCAN+rVV10 dielectric response of the bulk crystal in our DFT code (4 atoms): 15 s on 16 vCPUs (AMD EPYC)."]}